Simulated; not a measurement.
{"formula": "Cs2HgSe2", "space_group": "Pbam", "property": "electric field gradients and quadrupole couplings", "method": {"name": "r²SCAN+rVV10", "program": "dft", "known_error": "These runs use's own PAW data, which differ from the ground state's."}, "notes": ["The gradients are for atoms at rest. Vzz is the tensor's principal value of largest size. A coupling is the size of eQVzz/h, for the isotope's tabulated quadrupole moment Q (Stone, IAEA, INDC(NDS)-0833, 2021).", "Spin–orbit coupling is left out, which can move the gradients at and beside Hg. In our tests it moved some heavy elements' by next to nothing, and Bi's in Bi₂Se₃ by over half.", "We haven't compared a gradient at Hg with measurement, so the known error doesn't cover it.", "The remaining notes are on the crystal's structure and ground state.", "The gap in r²SCAN+rVV10 is typically 20 to 30% too narrow, by our tests."], "values": {"sites": {"Cs": {"Vzz_1e21_V_per_m2": 7.61, "asymmetry": 0.37, "isotope": "133Cs", "quadrupole_coupling_size_MHz": 0.631, "highest_NQR_line_MHz": 0.133}, "Hg": {"Vzz_1e21_V_per_m2": -72.4, "asymmetry": 0.02, "Vzz_axis": "towards a neighbouring Se", "isotope": "201Hg", "quadrupole_coupling_size_MHz": 677, "highest_NQR_line_MHz": 339}, "Se": {"Vzz_1e21_V_per_m2": 36.2, "asymmetry": 0.01}}}, "structure": {"cell": {"a": 8.221, "b": 10.265, "c": 4.734}, "sites": [["Cs", "4g", 0.1057, 0.3314, 0], ["Hg", "2b", 0, 0, 0.5], ["Se", "4h", 0.2282, 0.5933, 0.5]], "relaxed_in": "r²SCAN+rVV10", "starting_structure": "a measured one from the Crystallography Open Database"}, "ground_state": {"method": "r²SCAN+rVV10", "program": "dft", "energy_above_hull_meV_per_atom": 0, "magnetic_order": "none"}, "notes_on_the_results": {"notes": ["Among the atoms of Hg, Vzz lies along 2 different directions."]}, "run_times": {"this_property": ["r²SCAN+rVV10 single point with electric field gradients (10 atoms, 96 k-points): 27 s on 4 vCPUs (Intel Xeon)."]}}